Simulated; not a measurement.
{"formula": "La2NiRuO6", "space_group": "P2_1/c", "property": "lattice thermal conductivity", "of": {"temperature_K": 300}, "method": {"name": "the phonons' Boltzmann equation with three-phonon, four-phonon and isotope scattering but none by spins, and wave-like tunnelling between branches, on forces from r²SCAN+U", "program": "The DFT code, phono3py 4.13 and FourPhonon 1.3, with our own scripts for the force constants", "known_error": "Our test against measurement left out runs that failed such a check."}, "notes": ["The forces are those of the ferrimagnetic state that was calculated, at 0 K. Heat that the spins carry is left out, and so is their scattering of phonons. That scattering would lower the lattice's part, above all where the spins are disordered. In our test at 300 K, MnF₂, MnO and MnTe, and NiO and Fe₂O₃ with a U, came out at 0.7 to 1.4 times their measured conductivities, but Cr₂O₃ at 3.4 times.", "Wavevectors q are in the reciprocal axes of the conventional cell.", "The remaining notes are on the crystal's structure and ground state.", "r²SCAN+U can choose the wrong magnetic order, or give one to a crystal that really has none."], "caution": "Some of these results are doubtful; see the notes after them.", "structure": {"cell": {"a": 5.594, "b": 5.587, "c": 9.653, "beta": 125.23}, "sites": [["La", "4e", 0.2595, 0.0514, 0.7511], ["Ni", "2a", 0, 0, 0], ["Ru", "2d", 0.5, 0, 0.5], ["O", "4e", 0.1688, 0.0083, 0.2534], ["O", "4e", 0.2498, 0.6993, 0.0412], ["O", "4e", 0.3441, 0.2113, 0.0482]], "relaxed_in": "r²SCAN+U (U = 2.4 eV on Ni)", "starting_structure": "a measured one from the Crystallography Open Database"}, "values": {"conductivity_W_per_m_K": null}, "ground_state": {"method": "r²SCAN+U", "program": "dft", "energy_above_hull_meV_per_atom": 0, "magnetic_order": "ferrimagnetic"}, "notes_on_the_results": {"notes": ["The conductivity isn't settled, since the fitted force constants miss the cubic forces by 28.5%, where the limit is 25%. That is a failure of the fit, which in a magnet or a metal can come of the electrons changing their state as the atoms move.", "The solution itself came to 4.76 W/(m K), as a mean over directions. That and the figures below may be far off, and count as no values. The force constants were fitted to the forces in 70 randomly displaced supercells, without the long-range forces of Born charges, for which the crystal's gap in r²SCAN+U is too narrow.", "By direction, the solution came to 5.24 W/(m K) along a, 4.25 along b and 4.65 along c, and its principal values are 4.25, 4.64 and 5.40. The lowest lies along b.", "The heat capacity is 2.76 MJ/(m³ K). In displacements as large as classical thermal motion's, the cubic forces are 16% of the harmonic ones. The strongest bonds set that figure, which says little of a loosely held atom. Over all the modes, most of which carry little heat, the phonons' widths are on average 2.4% of their frequencies. Four-phonon collisions make 3% of the scattering of those that carry the heat.", "Half of the heat is carried by phonons below 56 cm⁻¹, and nine tenths below 180, in a spectrum that reaches 669. Half is carried by free paths of over 40 nm, in modes that hold 0.58% of the heat capacity. Half is carried by phonons that are faster than 2.7 km/s, and half by those that live longer than 14 ps. These medians follow whichever modes still carry the heat, so more scattering can raise them.", "By frequency, in steps of 50 cm⁻¹ from zero, the shares of the heat are 46, 35, 4, 7, 2, 1, 1 and 1%, with 4% above 400. By branch, counted from the lowest at each wavevector, the first 6 carry 21, 27, 26, 2, 3 and 2%, and the other 54 together 19%.", "These are the 8 modes with the largest shares of the heat on this mesh of 405 wavevectors, each with its number of equivalent wavevectors, its frequency, speed and lifetime, and their joint share: branch 3 at q = (1/9, 0, −1/5), ×2, 45 cm⁻¹, 5.5 km/s, 45 ps, 4.9%; branch 3 at q = (1/9, 0, 0), ×2, 49 cm⁻¹, 5.7 km/s, 33 ps, 3.9%; branch 3 at q = (1/9, 1/9, 0), ×4, 60 cm⁻¹, 5.3 km/s, 17 ps, 2.8%; branch 3 at q = (1/9, 1/9, −1/5), ×4, 57 cm⁻¹, 5.1 km/s, 18 ps, 2.7%; branch 3 at q = (0, 1/9, 1/5), ×4, 60 cm⁻¹, 5.1 km/s, 18 ps, 2.7%; branch 3 at q = (0, 0, 1/5), ×2, 49 cm⁻¹, 5.5 km/s, 23 ps, 2.5%; branch 2 at q = (0, 1/9, 0), ×2, 22 cm⁻¹, 3.3 km/s, 64 ps, 2.2%; branch 3 at q = (0, 1/9, 0), ×2, 33 cm⁻¹, 4.6 km/s, 28 ps, 1.8%. The modes nearest Γ also stand for the longer waves that the mesh misses, so their shares, and those of the lowest frequencies, depend on the mesh.", "It would be 3% higher without four-phonon scattering, the same with one isotope of each element, and the same by relaxation times, which treat every collision as resisting the flow. Tunnelling between modes gives 9% of it, or 0.41 W/(m K), which is left out of the shares of the heat above. Our own correction for the longest sound waves, which phono3py's mesh samples poorly, gives 15% of the conductivity. In grains of 100 nm, whose walls scatter every phonon, it is 3.25 W/(m K), or 68% as much. That includes 0.41 W/(m K) of tunnelling, which was calculated again with the walls' scattering added to the modes' widths. Of the heat in those grains, tunnelling aside, half is carried below 66 cm⁻¹ and nine tenths below 243, and the lowest three branches carry 62%. With tunnelling, the conductivity within such a grain is 3.41 W/(m K) along a, 3.07 along b and 3.13 along c. Tunnelling isn't calculated again for the mean values without four-phonon scattering and with one isotope of each element, but is held at 0.41 W/(m K).", "By the fitted force constants, the lowest optical mode at Γ is 81 cm⁻¹, with 89% of its kinetic energy on La; and the lowest mode of the waves that double the cell, at q = (0, 0, 1/2), is 60 cm⁻¹, with 65% of its kinetic energy on La, 14% on O and 13% on Ru. A mode can be low because its atoms are heavy, so these shares needn't show which atom is held most loosely.", "A separate calculation of its harmonic spectrum, by frozen waves, found no imaginary mode at its own wavevectors.", "The remaining notes are on the crystal's structure and ground state.", "Against the structure on which the magnetic orders were first compared, the lowest one's relaxation shifts atoms by up to 0.05 Å.", "The crystal has moments on Ru, which has no U, and in our tests on such compounds so narrow a gap in r²SCAN+U was typically a seventh of HSE06's.", "The ground state leaves out spin–orbit coupling, which is strong on Ru, and can change or remove the moments, and with them the order and any gap."]}, "run_times": {"this_property": ["Drawing of randomly displaced supercells: 2 s on 4 vCPUs (AMD EPYC).", "r²SCAN+U single point, 74 runs (spin-polarised): from 2.3 min (60 atoms, 30 k-points) to 11 min (100 atoms, 36 k-points) on 16 vCPUs (AMD EPYC), summing to 6.3 h.", "phono3py and FourPhonon, phonon Boltzmann transport with three-phonon scattering and randomly sampled four-phonon processes, after a fit of force constants to given forces (20 atoms, 405 three-phonon q-points): 7.3 min on 16 vCPUs (AMD EPYC).", "Together these used 103 vCPU-hours."]}}